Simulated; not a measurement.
{"formula": "Cs2Cu2Br5", "space_group": "C2/m", "property": "magnetic ground state among collinear orders", "method": {"name": "r²SCAN+rVV10", "program": "dft", "known_error": "On oxides and halides that come out as metals without a U in our tests, it told rightly whether a magnet has a net moment or is an antiferromagnet in 25 of 44, and gave moments to 32 of 38 that have no magnetic order. Its competing phases and elements may have used any of our builds. Put on one zero, their energies agreed within 0.13 meV per atom in nine of ten, but about one magnetic run in fifty ended in another state."}, "notes": ["The moments are spins alone, and a site's is that within a sphere whose radius is about 0.4 of its atom's shortest bond.", "A label such as Br3 counts that element's sites, in the structure's order.", "r²SCAN binds monovalent Cu in halides too weakly against divalent Cu and the metal, by 0.3 to 0.5 eV for each Cu atom in our tests against measurement. So it makes the real CuCl, CuBr and CuI unstable, and halides with less Cu too stable.", "Without a U, r²SCAN+rVV10 can turn an insulating oxide or halide with moments into a metal.", "r²SCAN+rVV10 can give a metal moments that are too large, or that the real one lacks, and can choose the wrong order."], "caution": "Some of these results are doubtful; see the notes after them.", "values": {"magnetic_order": "antiferromagnetic", "kind_of_order_is_decided_in_this_method": true, "net_moment_μB_per_formula_unit": 0.0, "site_moments_μB": {"Cu": [0.28, -0.28], "Br3": [0.03, -0.03]}, "list_of_orders": [{"order": "spins opposed in all of the Cu–Cu pairs at 3.75 Å, none at 5.13 Å, none at 5.15 Å and all at 7.36 Å", "energy_meV_per_magnetic_atom": -9.9}, {"order": "the ground state's order (spins opposed in all of the Cu–Cu pairs at 3.75 Å, all at 5.13 Å, none at 5.15 Å and all at 7.36 Å)", "energy_meV_per_magnetic_atom": -9.9}, {"order": "spins opposed in all of the Cu–Cu pairs at 3.75 Å, none at 5.13 Å, none at 5.15 Å and none at 7.36 Å", "energy_meV_per_magnetic_atom": -6.8}, {"order": "spins opposed in all of the Cu–Cu pairs at 3.75 Å, all at 5.13 Å, none at 5.15 Å and none at 7.36 Å", "energy_meV_per_magnetic_atom": -6.7}, {"order": "parallel spins", "energy_meV_per_magnetic_atom": 0}]}, "structure": {"cell": {"a": 13, "b": 5.157, "c": 8.487, "beta": 95.05}, "sites": [["Cs", "4i", 0.4212, 0, 0.7084], ["Cu", "4i", 0.174, 0, 0.8784], ["Br", "2a", 0, 0, 0], ["Br", "4i", 0.1337, 0, 0.6002], ["Br", "4i", 0.2931, 0, 0.1163]], "relaxed_in": "r²SCAN+rVV10", "starting_structure": "a calculated one from the Alexandria database"}, "ground_state": {"method": "r²SCAN+rVV10", "program": "dft", "energy_above_hull_meV_per_atom": 14}, "notes_on_the_results": {"notes": ["By their coarse meshes of k-points, the list's energies can be several meV off.", "Spins are opposed in all of the Cu–Cu pairs at 3.75 Å and in all at 5.13 Å. The spins form alternating (001) layers, 2.1 to 6.4 Å apart. The pairs that Br bridges at over 140° are Cu–Br–Cu at 5.13 Å (180°), all opposed; and Cu–Br–Cu at 5.16 Å (161°), all parallel.", "This is the lowest state found from 11 collinear starts. The list's distances and energies, per Cu, are from rougher runs with fewer k-points, on the structure relaxed from parallel spins. With the two compared states relaxed and with the full k-points, this state lies 7.3 meV per Cu below parallel spins. The list leaves out further states, from +0.1 up."]}}